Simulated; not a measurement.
{"formula": "Cu2HfTe2Se", "space_group": "C2/m", "property": "effective masses", "method": {"name": "r²SCAN without spin–orbit coupling or phonons, as the bare bands' conductivity masses, averaged over each edge's carriers at 300 K", "program": "The DFT code and BoltzTraP2 26.3.1", "known_error": "In our tests against HSE06 with spin–orbit coupling, r²SCAN's mean masses were 8% off for the electrons of 12 semiconductors and 13% off for the holes of nine, which were mostly too light."}, "notes": ["A carrier's mass is the harmonic mean over directions.", "The distance to the next band is the least at one k-point, among the states within 0.1 eV of the edge.", "Spin–orbit coupling on its heavy atoms can change the masses markedly.", "Coordinates of k are in the reciprocal axes of the conventional cell.", "The remaining notes are on the crystal's structure and ground state.", "r²SCAN puts Cu's and Ag's filled d levels too high, so such a compound's gap is typically 0.6 to 1.1 eV too narrow, and can close."], "values": {"electron_mass_mₑ": 0.83, "electron_masses_by_direction_mₑ": {"along b": 0.38, "at 8° from the normal to the bc plane": 1.4, "at 8° from c": 3.4}, "electron_density_of_states_mass_mₑ": 1.4, "effective_density_of_conduction_states_at_300_K_per_cm3": 4.2e+19, "conduction_bottom_at": "zone-boundary point k = (0, 0, 0.5)", "distance_to_the_next_conduction_band_eV": 0.37, "hole_mass_mₑ": 0.36, "hole_masses_by_direction_mₑ": {"along b": 0.15, "along c": 1.1, "normal to the bc plane": 1.7}, "hole_density_of_states_mass_mₑ": 0.6, "effective_density_of_valence_states_at_300_K_per_cm3": 1.2e+19, "valence_top_at": "Γ", "distance_to_the_next_valence_band_eV": 0.23}, "structure": {"cell": {"a": 19.885, "b": 4.021, "c": 7.238, "beta": 98.39}, "sites": [["Cu", "4i", 0.0451, 0, 0.1569], ["Cu", "4i", 0.287, 0, 0.5761], ["Hf", "4i", 0.3579, 0, 0.9488], ["Te", "4i", 0.2498, 0, 0.2166], ["Te", "4i", 0.419, 0, 0.6294], ["Se", "4i", 0.083, 0, 0.854]], "relaxed_in": "r²SCAN", "starting_structure": "a calculated one from the Open Quantum Materials Database"}, "ground_state": {"method": "r²SCAN", "program": "dft", "energy_above_hull_meV_per_atom": 14, "magnetic_order": "none"}, "run_times": {"this_property": ["r²SCAN single point with band energies, 6 runs (12 atoms, 96 k-points): from 13 s (bands at 58 k-points) to 39 s (bands at 320 k-points) on 16 vCPUs (AMD EPYC), summing to 2.5 min.", "BoltzTraP2, band interpolation and Boltzmann transport (12 atoms, 5 bands, 542 irreducible k-points): 25 s on 4 vCPUs (Intel Xeon).", "Together these used 42 vCPU-minutes."]}}